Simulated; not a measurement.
{"formula": "Au6GeBi2", "space_group": "P-3m1", "property": "Bader charges", "method": {"name": "r²SCAN, with Bader's analysis of the density", "program": "our DFT code", "known_error": "In our tests on over 100 crystals, our DFT code's and VASP's mean charges of an element differed by 0.01 e in the median, and by about 0.3 e at most, in perchlorates, where our DFT code's match a calculation with all the electrons."}, "notes": ["A Bader charge is not an oxidation state: in a salt it's usually smaller, and in an alloy it also counts how the atoms share the space.", "Our own script averages the atoms' charges, and gives any maximum of the density on a bond between two like atoms of a non-metal or metalloid to those atoms.", "Electrons between the atoms, as in an electride, count as an atom's unless the density has a maximum there.", "The values leave out spin–orbit coupling."], "values": {"mean_charges_e": {"Au": -0.33, "Ge": 0.47, "Bi": 0.74}, "mean_basin_volumes_Å3": {"Au": 20.9, "Ge": 14.9, "Bi": 23.2}}, "structure": {"cell": {"a": 6.136, "c": 5.727}, "sites": [["Au", "6i", 0.1788, 0.8212, 0.3118], ["Ge", "1a", 0, 0, 0], ["Bi", "2d", "1/3", "2/3", 0.8214]], "relaxed_in": "r²SCAN", "starting_structure": "a calculated one from the Alexandria database"}, "ground_state": {"method": "r²SCAN", "program": "our DFT code", "energy_above_hull_meV_per_atom": 102, "magnetic_order": "none"}, "notes_on_the_results": {"notes": ["The remaining notes are on the crystal's structure and ground state.", "Spin–orbit coupling takes the ground state's density of states at the Fermi level from 0.34 to 0.41 per eV per atom."]}, "run_times": {"this_property": ["Our DFT code, r²SCAN single point with Bader charges (9 atoms, 576 k-points): 28 s on 4 vCPUs (AMD EPYC)."]}}